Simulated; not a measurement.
{"formula": "Co7Ni2Ir", "space_group": "C2/m", "property": "band gap", "method": {"name": "HSE06, without phonons or spin–orbit coupling", "program": "dft", "known_error": "In our tests HSE06 closed several narrow gaps, of up to 0.3 eV, and an optical one of 0.75 eV. A zero can also be false where the real crystal has a lower symmetry."}, "notes": ["The remaining notes are on the crystal's structure and ground state.", "r²SCAN puts the magnetic metals Cr, Fe and Co too low in energy beside many of their compounds, so one that has been made can seem unstable, most of all where that element is among its competing phases.", "r²SCAN can give a metal moments that are too large, or that the real one lacks, and can choose the wrong order."], "structure": {"cell": {"a": 13.172, "b": 2.559, "c": 6.884, "beta": 105.13}, "sites": [["Co", "2a", 0, 0, 0], ["Co", "4i", 0.2017, 0, 0.6002], ["Co", "4i", 0.3964, 0, 0.7084], ["Co", "4i", 0.398, 0, 0.189], ["Ni", "4i", 0.2024, 0, 0.1012], ["Ir", "2c", 0, 0, 0.5]], "relaxed_in": "r²SCAN", "starting_structure": "a calculated one from the Alexandria database"}, "values": {"band_gap_eV": 0.0}, "ground_state": {"method": "r²SCAN", "program": "dft", "energy_above_hull_meV_per_atom": 58, "band_gap_eV": 0.0, "band_gap_with_spin_orbit_eV": 0.0, "magnetic_order": "ferromagnetic"}, "notes_on_the_results": {"notes": ["Neither spin has a gap at the Fermi level in HSE06.", "HSE06's result is from a start with a U on the d or f orbitals (but none in the result), which ends 7 meV per atom below the usual start, with no atom moved."]}, "run_times": {"this_property": ["HSE06 single point with band energies, 2 runs (10 atoms, 144 k-points, bands at 14 k-points, spin-polarised): 1.9 to 2.0 min each on 16 vCPUs (Intel Xeon).", "HSE06 single point (10 atoms, 144 k-points, spin-polarised): 63 s on 16 vCPUs (AMD EPYC).", "Together these used 80 vCPU-minutes."]}}